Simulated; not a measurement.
{"formula": "RuZn5", "space_group": "Immm", "property": "electric field gradients and quadrupole couplings", "method": {"name": "r²SCAN", "program": "dft", "known_error": "In our tests on 74 crystals, 83 quadrupole couplings of various elements lay typically 10% from the measured ones, and within 25% four times in five, though small ones can be far off."}, "notes": ["The gradients are for atoms at rest. Vzz is the tensor's principal value of largest size. A coupling is the size of eQVzz/h, for the isotope's tabulated quadrupole moment Q (Stone, IAEA, INDC(NDS)-0833, 2021). A site's number counts its element's sites in the structure's order."], "caution": "Some of these results are doubtful; see the notes after them.", "values": {"sites": {"Ru": {"Vzz_1e21_V_per_m2": -2.47, "asymmetry": 0.55, "isotope": "101Ru", "quadrupole_coupling_size_MHz": 27.5, "highest_NQR_line_MHz": 7.83}, "Zn1": {"Vzz_1e21_V_per_m2": -9.56, "asymmetry": 0.43, "Vzz_axis": "along b (towards a neighbouring Ru)", "isotope": "67Zn", "quadrupole_coupling_size_MHz": 28.2, "highest_NQR_line_MHz": 8.18}, "Zn2": {"Vzz_1e21_V_per_m2": 5.88, "asymmetry": 0.3, "Vzz_axis": "at 75° to its shortest bond (to Zn)", "isotope": "67Zn", "quadrupole_coupling_size_MHz": 17.3, "highest_NQR_line_MHz": 5.11}}}, "structure": {"cell": {"a": 4.145, "b": 5.245, "c": 7.488}, "sites": [["Ru", "2a", 0, 0, 0], ["Zn", "2d", 0.5, 0, 0.5], ["Zn", "8l", 0, 0.2534, 0.3355]], "relaxed_in": "r²SCAN", "starting_structure": "a calculated one from the Alexandria database"}, "ground_state": {"method": "r²SCAN", "program": "dft", "energy_above_hull_meV_per_atom": 28, "magnetic_order": "none"}, "notes_on_the_results": {"notes": ["At Ru, a coarser mesh of k-points may change the gradient by up to a quarter, or by 0.04 × 10²¹ V/m² where it is small."]}, "run_times": {"this_property": ["r²SCAN single point with electric field gradients, 2 runs (6 atoms): 10 s (2,592 k-points) and 16 s (4,800 k-points) on 16 vCPUs (AMD EPYC)."]}}